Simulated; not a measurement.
{"formula": "Sc2Ni3Pd3", "space_group": "Pmmm", "property": "electric field gradients and quadrupole couplings", "method": {"name": "r²SCAN", "program": "our DFT code", "known_error": "In our tests on 74 crystals, none a known magnet or with a U, 83 quadrupole couplings lay typically 10% from the measured ones, but small ones can be far off, and in four salts with nearly degenerate d orbitals Fe's Mössbauer splittings were mostly 1.6 to 3 times too large."}, "notes": ["The gradients are for atoms at rest. Vzz is the tensor's principal value of largest size. A coupling is the size of eQVzz/h, for the isotope's tabulated quadrupole moment Q (Stone, IAEA, INDC(NDS)-0833, 2021). A site's number counts its element's sites in the structure's order.", "The gradients are those of the magnetic state, whose order, uneven filling of the orbitals or slight distortion can give a site a gradient or an asymmetry that the structure's symmetry forbids. Where it makes a site's atoms differ, the largest is given. An NQR line leaves out the hyperfine field of that order, which would split it."], "caution": "Some of these results are doubtful; see the notes after them.", "structure": {"cell": {"a": 3.863, "b": 3.869, "c": 7.553}, "sites": [["Sc", "2q", 0, 0, 0.2453], ["Ni", "1e", 0, 0.5, 0], ["Ni", "2t", 0.5, 0.5, 0.2415], ["Pd", "1b", 0.5, 0, 0], ["Pd", "1d", 0.5, 0, 0.5], ["Pd", "1g", 0, 0.5, 0.5]], "relaxed_in": "r²SCAN", "starting_structure": "a calculated one from the Alexandria database"}, "values": {"sites": {"Sc": {"Vzz_1e21_V_per_m2": -0.21, "asymmetry": 0.98, "isotope": "45Sc", "quadrupole_coupling_size_MHz": 1.13, "highest_NQR_line_MHz": 0.218}, "Ni1": {"Vzz_1e21_V_per_m2": 1.89, "asymmetry": 0.1, "isotope": "61Ni", "quadrupole_coupling_size_MHz": 7.39, "highest_NQR_line_MHz": 3.7}, "Ni2": {"Vzz_1e21_V_per_m2": -1.11, "asymmetry": 0.93, "isotope": "61Ni", "quadrupole_coupling_size_MHz": 4.34, "highest_NQR_line_MHz": 2.46}, "Pd1": {"Vzz_1e21_V_per_m2": -8.39, "asymmetry": 0.04, "isotope": "105Pd", "quadrupole_coupling_size_MHz": 134, "highest_NQR_line_MHz": 40.2}, "Pd2": {"Vzz_1e21_V_per_m2": -8.69, "asymmetry": 0.42, "isotope": "105Pd", "quadrupole_coupling_size_MHz": 139, "highest_NQR_line_MHz": 40.3}, "Pd3": {"Vzz_1e21_V_per_m2": -8.63, "asymmetry": 0.48, "isotope": "105Pd", "quadrupole_coupling_size_MHz": 138, "highest_NQR_line_MHz": 39.7}}}, "ground_state": {"method": "r²SCAN", "program": "our DFT code", "energy_above_hull_meV_per_atom": 53, "magnetic_order": "ferromagnetic"}, "notes_on_the_results": {"notes": ["The gradient at Pd1, Pd2 and Pd3 is what is left of large parts that cancel. In our repeats of gradients over 0.3 × 10²¹ V/m² that passed our other checks, our DFT code's and VASP's sizes differed by over a quarter at 3 of 36 sites of Pd and 12 of 55 of Pt.", "The gradient at Ni1 and Ni2 is less sure than the known error says. In our repeats of gradients over 0.3 × 10²¹ V/m² that passed our other checks, our DFT code's and VASP's sizes differed by over a quarter at 17 of 48 sites of Ni and 12 of 44 of Ir, against 4% of all others.", "At Ni1, Ni2, Pd1, Pd2 and Pd3, a coarser mesh of k-points may change the gradient by up to a quarter, or by 0.04 × 10²¹ V/m² where it is small.", "Where the asymmetry is near 1, Vzz's sign and axis say little.", "The remaining notes are on the crystal's structure and ground state.", "DFT often gives a metal weak moments that the real one lacks, so this one's may not be real."]}, "run_times": {"this_property": ["Our DFT code, r²SCAN single point with electric field gradients, 2 runs (8 atoms, spin-polarised): 56 s (1,584 k-points) and 2.7 min (3,564 k-points) on 16 vCPUs (AMD EPYC)."]}}